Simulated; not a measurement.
{"material": "amorphous C₅₉H₃₁Si₁₀ at 1.977 g/cm³", "family": "covalent amorphous films", "design": {"base": "C", "second": "H", "second_percent": 31, "third": "Si", "third_percent": 10, "fourth": null, "fourth_percent": 0, "packing": 77}, "nominal_atomic_percent": {"C": 59.0, "H": 31.0, "Si": 10.0}, "method": "One cell of this glass, which learned potentials quenched from the melt and DFT then relaxed. One cell's values scatter about the glass's. Springs hindered gas molecules from forming while it was hot, and where there is Si they also hinder any O from bonding to C or H. The density is an input. So fast a quench leaves far more dangling bonds than a real film has, and the composition may really crystallise or unmix. VASP then calculated the cells in r²SCAN+rVV10 at one k-point, without spin. A cell counts as relaxed if no force is over 0.15 eV/Å. A learned potential proposes how the ions follow a strain or a field, and directions in which it slides are pinned. That can leave one cell's modulus a fifth too high. The moduli are Voigt's averages, an upper bound. Neighbours are counted within 0.4 Å of the sum of their covalent radii but not across four-membered rings, and their means are over the atoms other than hydrogen. The mean bond length averages each kind of bond's median, and leaves out bonds to hydrogen. The formation energy is from the elements' crystals and molecules, whose runs had their own cutoff and k-meshes, with no correction. The electrons' responses are plain r²SCAN's. The spectrum is of independent electrons on a finer mesh, with the empty bands raised by HSE06's shift. The index is at 633 nm, from ε∞ in a finite field, with that spectrum's dispersion. A defect's absorption can pull a cell's index below √ε∞.", "check_against_measurements": {"summary": "Against measurements on deposited films, at their measured densities, this method's mean error, and its root-mean-square error in a change, were: Young's modulus 15% high and 31% (9 cases, and 4 with no value); index 31% high and 76% (10 cases, and 7 with no value); dielectric constant κ 4% low and 23% (13 cases, and 1 with no value). Over amorphous materials of all sorts, they were 1% high and 2% for 50 bond lengths, and 1% high and 13% for 53 coordination numbers. The index did no better than predicting no change. No formation energy or thermal conductivity was compared.", "properties": {"Young's modulus": {"bar": "missed, with an error in a change of 31%, against a bar of 22% and 143% for predicting no change", "least_change_taken_as_resolved": "37%"}, "dielectric constant κ": {"bar": "missed, with an error in a change of 23%, against a bar of 15% and 40% for predicting no change", "least_change_taken_as_resolved": "27%"}, "mean bond length": {"bar": "missed, with an error in a change of 2.7% among films, against a bar of 2% and 22% for predicting no change", "least_change_taken_as_resolved": "4%"}, "mean coordination number": {"bar": "missed, with an error in a change of 13% (15% among films), against a bar of 10% and 69% for predicting no change", "least_change_taken_as_resolved": "17%"}}, "failed": {"refractive index": "an error in a change of 76%, against a bar of 3.5% and 18% for predicting no change"}}, "atoms_in_the_cell": {"C": 76, "H": 40, "Si": 13}, "density_g_per_cm3": 1.977, "youngs_modulus_gpa": 117.285, "mean_coordination": 3.348, "mean_bond_length_angstrom": 1.594, "formation_energy_ev_per_atom": 0.192, "pressure_gpa": 3.569, "bulk_modulus_gpa": 85.602, "shear_modulus_gpa": 46.115, "failures": [], "structure_from_the_learned_potential": {"cubic_cell_side_angstrom": 10.345, "positions_angstrom": {"C": [[1.537, 8.852, 9.342], [9.833, 0.657, 4.532], [7.623, 8.371, 8.676], [6.766, 7.909, 9.704], [3.931, 10.129, 2.778], [5.852, 2.992, 10.012], [6.198, 0.854, 1.534], [0.572, 5.177, 8.26], [3.762, 0.616, 1.677], [0.363, 5.285, 9.784], [7.799, 2.152, 8.743], [2.62, 3.427, 1.569], [6.976, 3.893, 3.67], [1.013, 0.527, 7.955], [2.653, 7.787, 9.141], [3.705, 5.211, 7.92], [4.483, 4.856, 9.015], [10.316, 3.458, 5.267], [9.326, 0.451, 2.055], [5.396, 7.785, 9.525], [7.469, 3.764, 2.389], [9.869, 8.745, 7.697], [1.049, 3.744, 7.977], [0.582, 8.368, 0.031], [6.855, 5.336, 4.009], [7.938, 2.749, 6.311], [0.779, 7.038, 3.532], [0.88, 9.317, 8.04], [5.503, 3.867, 8.95], [3.942, 4.441, 6.76], [1.099, 7.864, 1.219], [8.937, 6.494, 4.296], [5.053, 2.603, 5.55], [4.617, 7.429, 0.279], [4.225, 2.917, 4.367], [7.331, 7.535, 0.615], [9.531, 8.273, 10.142], [2.019, 3.198, 8.987], [2.21, 7.063, 3.783], [8.483, 6.802, 3.039], [1.553, 9.768, 5.262], [8.649, 0.893, 0.852], [7.681, 4.967, 1.77], [8.965, 8.517, 8.856], [7.257, 6.105, 2.653], [6.54, 6.928, 1.62], [7.291, 1.309, 0.71], [9.255, 7.411, 2.067], [5.202, 9.853, 3.294], [9.097, 1.435, 8.777], [5.165, 7.016, 1.513], [5.98, 3.442, 7.696], [9.185, 0.99, 3.31], [7.224, 2.718, 7.605], [4.34, 6.818, 2.621], [10.283, 6.656, 4.556], [6.314, 10.25, 2.563], [0.277, 7.462, 2.29], [4.677, 2.545, 0.468], [5.04, 3.595, 6.639], [8.706, 7.757, 0.815], [2.477, 7.568, 1.312], [3.034, 7.184, 2.561], [2.91, 4.407, 5.729], [4.893, 1.305, 1.238], [2.378, 0.869, 1.093], [9.446, 0.96, 10.058], [3.267, 3.843, 4.44], [6.987, 2.168, 9.944], [0.408, 9.93, 4.512], [10.038, 1.235, 7.713], [3.223, 7.529, 0.14], [9.478, 5.278, 7.637], [7.94, 5.733, 5.088], [1.78, 2.197, 1.595], [3.899, 3.577, 1.237]], "H": [[0.815, 2.391, 1.12], [4.411, 2.375, 3.451], [0.13, 3.184, 8.145], [5.569, 0.407, 9.379], [10.049, 7.777, 7.22], [10.02, 6.083, 10.018], [5.891, 5.574, 4.46], [1.744, 0.095, 1.539], [7.465, 6.359, 5.856], [1.508, 2.474, 9.613], [2.534, 6.131, 4.244], [8.108, 5.113, 0.794], [9.125, 6.305, 7.593], [10.114, 10.073, 1.896], [9.382, 9.35, 6.932], [8.824, 4.843, 8.407], [1.276, 5.451, 0.008], [2.402, 3.958, 9.642], [0.095, 0.566, 10.181], [2.886, 2.717, 8.534], [2.111, 4.31, 1.944], [6.981, 9.56, 5.269], [7.291, 9.899, 2.852], [2.642, 4.077, 3.603], [1.519, 2.035, 2.651], [4.749, 6.5, 3.563], [6.905, 1.257, 4.226], [8.537, 1.85, 3.356], [10.264, 4.346, 10.141], [7.705, 2.834, 1.911], [0.188, 9.188, 3.753], [3.968, 2.261, 10.018], [7.191, 8.578, 7.701], [0.035, 3.375, 4.184], [1.556, 8.92, 7.28], [4.255, 5.273, 9.976], [0.37, 6.396, 5.515], [4.398, 4.511, 1.464], [3.044, 9.772, 3.285], [2.345, 5.343, 5.708]], "Si": [[1.499, 3.227, 6.234], [9.542, 1.805, 5.981], [2.258, 0.321, 9.524], [6.774, 2.541, 4.886], [4.281, 8.313, 8.154], [4.456, 0.897, 6.283], [2.515, 8.147, 5.368], [2.165, 6.4, 7.866], [4.617, 7.575, 6.011], [2.083, 0.872, 6.356], [4.399, 0.259, 8.503], [5.493, 9.474, 5.1], [8.925, 4.399, 6.041]]}}, "structure_relaxed_by_dft": {"cubic_cell_side_angstrom": 10.345, "positions_angstrom": {"C": [[1.515, 8.866, 9.335], [9.867, 0.593, 4.55], [7.586, 8.4, 8.671], [6.732, 7.919, 9.694], [3.927, 10.121, 2.794], [5.852, 3.021, 10.035], [6.189, 0.866, 1.564], [0.584, 5.187, 8.226], [3.753, 0.627, 1.702], [0.366, 5.258, 9.758], [7.811, 2.171, 8.769], [2.589, 3.451, 1.564], [7.03, 3.861, 3.687], [1.043, 0.563, 7.984], [2.617, 7.807, 9.121], [3.718, 5.254, 7.891], [4.469, 4.895, 9.014], [10.301, 3.436, 5.24], [9.339, 0.414, 2.063], [5.356, 7.814, 9.52], [7.631, 3.728, 2.444], [9.819, 8.835, 7.692], [1.06, 3.749, 7.93], [0.552, 8.366, 0.023], [6.814, 5.304, 3.99], [7.96, 2.754, 6.35], [0.747, 7.01, 3.535], [0.857, 9.35, 8.04], [5.515, 3.927, 8.975], [3.958, 4.441, 6.76], [1.066, 7.87, 1.218], [8.898, 6.455, 4.283], [5.086, 2.589, 5.578], [4.58, 7.454, 0.276], [4.321, 2.95, 4.347], [7.299, 7.502, 0.591], [9.506, 8.256, 10.128], [2.012, 3.195, 8.963], [2.182, 7.029, 3.797], [8.45, 6.762, 3.024], [1.6, 9.706, 5.317], [8.651, 0.881, 0.874], [7.733, 4.919, 1.786], [8.932, 8.541, 8.85], [7.219, 6.065, 2.628], [6.504, 6.908, 1.604], [7.282, 1.321, 0.73], [9.228, 7.365, 2.046], [5.201, 9.849, 3.32], [9.098, 1.443, 8.798], [5.135, 7.021, 1.511], [5.997, 3.484, 7.72], [9.192, 0.908, 3.342], [7.239, 2.734, 7.635], [4.309, 6.807, 2.618], [10.249, 6.611, 4.549], [6.312, 10.253, 2.587], [0.246, 7.443, 2.284], [4.677, 2.564, 0.492], [5.057, 3.604, 6.662], [8.683, 7.709, 0.788], [2.452, 7.599, 1.319], [3.008, 7.2, 2.573], [2.933, 4.384, 5.702], [4.887, 1.322, 1.265], [2.369, 0.879, 1.116], [9.428, 0.923, 10.065], [3.38, 3.892, 4.399], [6.989, 2.179, 9.962], [0.467, 9.868, 4.544], [10.06, 1.282, 7.755], [3.19, 7.551, 0.14], [9.497, 5.33, 7.592], [7.892, 5.697, 5.07], [1.761, 2.209, 1.608], [3.871, 3.607, 1.229]], "H": [[0.782, 2.393, 1.145], [4.579, 2.47, 3.408], [0.127, 3.184, 8.083], [5.563, 0.381, 9.396], [9.962, 7.909, 7.117], [10.03, 6.065, 10.002], [5.834, 5.527, 4.431], [1.735, 0.097, 1.556], [7.39, 6.318, 5.839], [1.468, 2.526, 9.627], [2.467, 6.05, 4.176], [8.178, 5.079, 0.812], [9.197, 6.372, 7.467], [10.148, 10.065, 1.862], [9.313, 9.508, 6.991], [8.8, 4.968, 8.37], [1.278, 5.406, 10.34], [2.434, 3.963, 9.59], [0.067, 0.488, 10.172], [2.85, 2.654, 8.517], [2.065, 4.328, 1.947], [6.993, 9.615, 5.308], [7.294, 9.905, 2.879], [2.864, 4.22, 3.516], [1.523, 2.06, 2.677], [4.717, 6.461, 3.552], [6.94, 1.218, 4.286], [8.474, 1.708, 3.417], [10.247, 4.317, 10.092], [8.002, 2.812, 2.029], [0.232, 9.114, 3.799], [3.994, 2.242, 10.024], [7.149, 8.629, 7.699], [0.018, 3.345, 4.152], [1.493, 8.946, 7.256], [4.201, 5.297, 9.975], [0.332, 6.37, 5.517], [4.362, 4.551, 1.441], [3.04, 9.745, 3.293], [2.406, 5.346, 5.67]], "Si": [[1.513, 3.236, 6.183], [9.562, 1.805, 5.974], [2.258, 0.325, 9.552], [6.8, 2.511, 4.931], [4.252, 8.349, 8.144], [4.473, 0.894, 6.29], [2.516, 8.013, 5.473], [2.144, 6.427, 7.826], [4.709, 7.528, 6.026], [2.105, 0.874, 6.353], [4.384, 0.293, 8.515], [5.509, 9.463, 5.13], [8.922, 4.396, 6.035]]}}, "run_times": ["melt and quenches on learned NEPs in LAMMPS, and an anneal on PET-MAD-S 1.6, 6 runs (129 to 130 atoms): 7,954 to 9,348 s each on 4 vCPUs (AMD EPYC).", "r²SCAN+rVV10 relaxation in VASP, 6 runs (129 to 130 atoms): 417 to 1,391 s each on 16 vCPUs (AMD EPYC, Intel Xeon).", "r²SCAN response to a field in VASP, with no result, 3 runs: 78 to 101 s each on 16 vCPUs (AMD EPYC).", "r²SCAN+rVV10 elastic constants in VASP, 6 runs (129 to 130 atoms): 943 to 1,342 s each on 16 vCPUs (AMD EPYC).", "HSE06 levels in VASP, 4 runs (129 atoms): 108 to 749 s each on 16 vCPUs (AMD EPYC, Intel Xeon).", "r²SCAN optical spectrum in VASP, 4 runs (129 atoms): 333 to 963 s each on 16 vCPUs (AMD EPYC, Intel Xeon).", "r²SCAN response to a field in VASP (129 atoms): 1,403 s on 16 vCPUs (AMD EPYC).", "r²SCAN+rVV10 force constants in VASP (129 atoms): 794 s on 16 vCPUs (Intel Xeon)."]}